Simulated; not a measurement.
{"material": "amorphous Ti₀.₉Nb₀.₁O₁.₂₅N₀.₅₃ on GaN", "family": "amorphous insulators on GaN and silicon carbide", "design": {"channel": "GaN", "host": "Ti", "guest": "Nb", "share": 0.1, "nitrogen": 0.3}, "what": "one periodic stack of amorphous Ti₀.₉Nb₀.₁O₁.₂₅N₀.₅₃ and GaN(0001), with two interfaces", "formula": "Ga120Nb4Ti36H18N144O55", "method": "Quenched from the melt with the learned potential PET-MAD, and partly relaxed in r²SCAN with the channel's inner planes held. The barriers use this stack's line-up, HSE06 edges for the channel, and dielectric-dependent PBE0 edges for the vibrating glass. The channel is two mirrored halves, whose backs are capped with hydrogen and face each other across a gap.", "check_against_measurements": {"summary": "Barriers for holes were compared with 18 photoemission values from three groups, mostly of simple oxides on GaN. A change of insulator within one group's values was 0.63 eV off, against 1.03 eV for predicting no change, but among the metal oxides alone it was hardly better than predicting no change. Barriers for electrons failed the same check (1.6 eV off, no better than no change), and oxynitrides, the interface's own dipole and the other properties are unchecked.", "properties": {"barrier for holes": {"bar": "missed, with an error in a change of 0.63 eV, where 0.5 was allowed and predicting no change gives 1.03", "least_change_taken_as_resolved": "0.65 eV"}}, "failed": {"barrier for electrons": "an error in a change of 1.63 eV, against a bar of 0.50 and 1.60 for predicting no change"}}, "known_limit": "Against 12 measured cases on GaN and SiC, ten of this method's conduction edges were within about 0.8 eV, as often high as low. MgO's was about 3 eV too low, and that of an oxide of Al and Ti 1.5 eV too high. So a change in the barrier for electrons between insulators was no better than predicting none.", "caveats": ["By our own rule, a cell is partly crystallised if its cations' strongest Bragg peak is over half a perfect crystal's. Glassy ones have 0.15 to 0.4 of it, and some lie between.", "The hybrid's gaps of these glasses can miss those of real films by about 2 eV either way. Silica's is 9.9 eV against a measured 8.9 (Afanas'ev and Stesmans, 2000), and MgO's barriers on GaN are 2.3 eV for holes and 0.1 for electrons, against a measured 1.2 and 2.8 (Supardan and colleagues, 2019)."], "against_photoemission": "This very pair wasn't compared. In the check's TiO₂ on GaN, the insulator's conduction edge over the channel's valence edge is 0.53 eV above one group's measured value, and the barrier for holes is 0.34 eV above one group's measured value. Nitrogen moves the valence edge, and this design may miss by another amount.", "quench_ps": 13.8, "partly_crystallised": false, "strongest_bragg_peak_of_the_cations": 0.337, "barriers_ev": {"electrons": 0.198, "holes": -0.139}, "r2scan_gap_at_one_k_point_ev": 1.595, "largest_force_left_ev_angstrom": 0.116, "structure_from_learned_potential": {"lattice_angstrom": [[9.567, 5.524, 0.0], [-9.567, 5.524, 0.0], [0.0, 0.0, 46.038]], "sites_fractional": [["Ga", 0.9975, 0.5041, 0.6095], ["Ga", 0.1628, 0.8354, 0.6102], ["Ga", 0.997, 0.0021, 0.6084], ["Ga", 0.1652, 0.3341, 0.6078], ["Ga", 0.329, 0.6664, 0.6087], ["Ga", 0.3297, 0.164, 0.6089], ["Ga", 0.4995, 0.505, 0.6074], ["Ga", 0.666, 0.8356, 0.6118], ["Ga", 0.4972, 0.0016, 0.6099], ["Ga", 0.6675, 0.334, 0.6087], ["Ga", 0.8324, 0.6717, 0.6104], ["Ga", 0.8298, 0.1672, 0.6103], ["N", 0.1642, 0.6692, 0.5953], ["N", 0.3307, 0.9989, 0.5952], ["N", 0.165, 0.1672, 0.5947], ["N", 0.3309, 0.5015, 0.5945], ["N", 0.4984, 0.834, 0.5971], ["N", 0.4983, 0.334, 0.5968], ["N", 0.6674, 0.6713, 0.5951], ["N", 0.8301, 0.0015, 0.5956], ["N", 0.6639, 0.1663, 0.5954], ["N", 0.8307, 0.5038, 0.5954], ["N", 0.9979, 0.8358, 0.5955], ["N", 0.9969, 0.3354, 0.5966], ["Ga", 0.1663, 0.6672, 0.553], ["Ga", 0.3329, 0.9993, 0.553], ["Ga", 0.1664, 0.1663, 0.5526], ["Ga", 0.333, 0.5004, 0.5524], ["Ga", 0.5005, 0.8336, 0.5537], ["Ga", 0.4999, 0.3332, 0.5532], ["Ga", 0.6679, 0.6683, 0.5531], ["Ga", 0.8325, 0.9999, 0.5533], ["Ga", 0.6664, 0.1662, 0.5531], ["Ga", 0.8332, 0.5011, 0.5531], ["Ga", 0.9999, 0.8334, 0.5531], ["Ga", 0.9991, 0.3334, 0.5534], ["N", 0.0, 0.5, 0.5391], ["N", 0.1667, 0.8333, 0.5391], ["N", 0.0, 0.0, 0.5391], ["N", 0.1667, 0.3333, 0.5391], ["N", 0.3333, 0.6667, 0.5391], ["N", 0.3333, 0.1667, 0.5391], ["N", 0.5, 0.5, 0.5391], ["N", 0.6667, 0.8333, 0.5391], ["N", 0.5, 0.0, 0.5391], ["N", 0.6667, 0.3333, 0.5391], ["N", 0.8333, 0.6667, 0.5391], ["N", 0.8333, 0.1667, 0.5391], ["Ga", 0.0, 0.5, 0.4966], ["Ga", 0.1667, 0.8333, 0.4966], ["Ga", 0.0, 0.0, 0.4966], ["Ga", 0.1667, 0.3333, 0.4966], ["Ga", 0.3333, 0.6667, 0.4966], ["Ga", 0.3333, 0.1667, 0.4966], ["Ga", 0.5, 0.5, 0.4966], ["Ga", 0.6667, 0.8333, 0.4966], ["Ga", 0.5, 0.0, 0.4966], ["Ga", 0.6667, 0.3333, 0.4966], ["Ga", 0.8333, 0.6667, 0.4966], ["Ga", 0.8333, 0.1667, 0.4966], ["N", 0.1667, 0.6667, 0.4827], ["N", 0.3333, 1.0, 0.4827], ["N", 0.1667, 0.1667, 0.4827], ["N", 0.3333, 0.5, 0.4827], ["N", 0.5, 0.8333, 0.4827], ["N", 0.5, 0.3333, 0.4827], ["N", 0.6667, 0.6667, 0.4827], ["N", 0.8333, 1.0, 0.4827], ["N", 0.6667, 0.1667, 0.4827], ["N", 0.8333, 0.5, 0.4827], ["N", 0.0, 0.8333, 0.4827], ["N", 1.0, 0.3333, 0.4827], ["Ga", 0.1667, 0.6667, 0.4402], ["Ga", 0.3333, 1.0, 0.4402], ["Ga", 0.1667, 0.1667, 0.4402], ["Ga", 0.3333, 0.5, 0.4402], ["Ga", 0.5, 0.8333, 0.4402], ["Ga", 0.5, 0.3333, 0.4402], ["Ga", 0.6667, 0.6667, 0.4402], ["Ga", 0.8333, 1.0, 0.4402], ["Ga", 0.6667, 0.1667, 0.4402], ["Ga", 0.8333, 0.5, 0.4402], ["Ga", 0.0, 0.8333, 0.4402], ["Ga", 1.0, 0.3333, 0.4402], ["N", 0.0, 0.5, 0.4263], ["N", 0.1667, 0.8333, 0.4263], ["N", 0.0, 0.0, 0.4263], ["N", 0.1667, 0.3333, 0.4263], ["N", 0.3333, 0.6667, 0.4263], ["N", 0.3333, 0.1667, 0.4263], ["N", 0.5, 0.5, 0.4263], ["N", 0.6667, 0.8333, 0.4263], ["N", 0.5, 0.0, 0.4263], ["N", 0.6667, 0.3333, 0.4263], ["N", 0.8333, 0.6667, 0.4263], ["N", 0.8333, 0.1667, 0.4263], ["Ga", 0.0, 0.5, 0.3838], ["Ga", 0.1667, 0.8333, 0.3838], ["Ga", 0.0, 0.0, 0.3838], ["Ga", 0.1667, 0.3333, 0.3838], ["Ga", 0.3333, 0.6667, 0.3838], ["Ga", 0.3333, 0.1667, 0.3838], ["Ga", 0.5, 0.5, 0.3838], ["Ga", 0.6667, 0.8333, 0.3838], ["Ga", 0.5, 0.0, 0.3838], ["Ga", 0.6667, 0.3333, 0.3838], ["Ga", 0.8333, 0.6667, 0.3838], ["Ga", 0.8333, 0.1667, 0.3838], ["N", 0.1667, 0.6667, 0.3699], ["N", 0.3333, 1.0, 0.3699], ["N", 0.1667, 0.1667, 0.3699], ["N", 0.3333, 0.5, 0.3699], ["N", 0.5, 0.8333, 0.3699], ["N", 0.5, 0.3333, 0.3699], ["N", 0.6667, 0.6667, 0.3699], ["N", 0.8333, 1.0, 0.3699], ["N", 0.6667, 0.1667, 0.3699], ["N", 0.8333, 0.5, 0.3699], ["N", 0.0, 0.8333, 0.3699], ["N", 1.0, 0.3333, 0.3699], ["H", 0.3333, 1.0, 0.3477], ["H", 0.1667, 0.1667, 0.3477], ["H", 0.3333, 0.5, 0.3477], ["H", 0.5, 0.8333, 0.3477], ["H", 0.6667, 0.6667, 0.3477], ["H", 0.6667, 0.1667, 0.3477], ["H", 0.8333, 0.5, 0.3477], ["H", 0.0, 0.8333, 0.3477], ["H", 1.0, 0.3333, 0.3477], ["Ga", 0.0001, 0.5001, 0.0017], ["Ga", 0.1676, 0.8344, 1.0], ["Ga", 0.9991, 0.0007, 0.0002], ["Ga", 0.1651, 0.3328, 0.0027], ["Ga", 0.337, 0.6713, 0.9991], ["Ga", 0.3302, 0.1669, 0.9994], ["Ga", 0.5007, 0.4992, 0.0009], ["Ga", 0.6659, 0.8351, 0.9975], ["Ga", 0.4985, 0.0031, 0.9999], ["Ga", 0.664, 0.3317, 1.0], ["Ga", 0.8336, 0.6659, 0.0009], ["Ga", 0.8337, 0.1672, 1.0], ["N", 0.1681, 0.6666, 0.0139], ["N", 0.3329, 0.0024, 0.0142], ["N", 0.1654, 0.1658, 0.0147], ["N", 0.3342, 0.5031, 0.0133], ["N", 0.502, 0.8371, 0.0131], ["N", 0.4982, 0.3307, 0.0144], ["N", 0.6667, 0.6686, 0.0134], ["N", 0.8316, 0.9998, 0.0136], ["N", 0.6661, 0.1669, 0.0139], ["N", 0.8314, 0.4986, 0.0137], ["N", 0.0006, 0.8332, 0.0139], ["N", 0.9984, 0.334, 0.0152], ["Ga", 0.1674, 0.667, 0.0563], ["Ga", 0.3336, 0.0006, 0.0563], ["Ga", 0.1668, 0.1659, 0.0568], ["Ga", 0.3338, 0.5011, 0.0563], ["Ga", 0.5008, 0.8342, 0.0559], ["Ga", 0.4996, 0.3324, 0.0565], ["Ga", 0.6668, 0.6676, 0.0561], ["Ga", 0.8328, 0.9998, 0.056], ["Ga", 0.6666, 0.1666, 0.0563], ["Ga", 0.8327, 0.4995, 0.0565], ["Ga", 0.0006, 0.8336, 0.0564], ["Ga", 0.9992, 0.333, 0.0571], ["N", 0.0, 0.5, 0.0703], ["N", 0.1667, 0.8333, 0.0703], ["N", 0.0, 0.0, 0.0703], ["N", 0.1667, 0.3333, 0.0703], ["N", 0.3333, 0.6667, 0.0703], ["N", 0.3333, 0.1667, 0.0703], ["N", 0.5, 0.5, 0.0703], ["N", 0.6667, 0.8333, 0.0703], ["N", 0.5, 0.0, 0.0703], ["N", 0.6667, 0.3333, 0.0703], ["N", 0.8333, 0.6667, 0.0703], ["N", 0.8333, 0.1667, 0.0703], ["Ga", 0.0, 0.5, 0.1128], ["Ga", 0.1667, 0.8333, 0.1128], ["Ga", 0.0, 0.0, 0.1128], ["Ga", 0.1667, 0.3333, 0.1128], ["Ga", 0.3333, 0.6667, 0.1128], ["Ga", 0.3333, 0.1667, 0.1128], ["Ga", 0.5, 0.5, 0.1128], ["Ga", 0.6667, 0.8333, 0.1128], ["Ga", 0.5, 0.0, 0.1128], ["Ga", 0.6667, 0.3333, 0.1128], ["Ga", 0.8333, 0.6667, 0.1128], ["Ga", 0.8333, 0.1667, 0.1128], ["N", 0.1667, 0.6667, 0.1267], ["N", 0.3333, 1.0, 0.1267], ["N", 0.1667, 0.1667, 0.1267], ["N", 0.3333, 0.5, 0.1267], ["N", 0.5, 0.8333, 0.1267], ["N", 0.5, 0.3333, 0.1267], ["N", 0.6667, 0.6667, 0.1267], ["N", 0.8333, 1.0, 0.1267], ["N", 0.6667, 0.1667, 0.1267], ["N", 0.8333, 0.5, 0.1267], ["N", 0.0, 0.8333, 0.1267], ["N", 1.0, 0.3333, 0.1267], ["Ga", 0.1667, 0.6667, 0.1692], ["Ga", 0.3333, 1.0, 0.1692], ["Ga", 0.1667, 0.1667, 0.1692], ["Ga", 0.3333, 0.5, 0.1692], ["Ga", 0.5, 0.8333, 0.1692], ["Ga", 0.5, 0.3333, 0.1692], ["Ga", 0.6667, 0.6667, 0.1692], ["Ga", 0.8333, 1.0, 0.1692], ["Ga", 0.6667, 0.1667, 0.1692], ["Ga", 0.8333, 0.5, 0.1692], ["Ga", 0.0, 0.8333, 0.1692], ["Ga", 1.0, 0.3333, 0.1692], ["N", 0.0, 0.5, 0.1831], ["N", 0.1667, 0.8333, 0.1831], ["N", 0.0, 0.0, 0.1831], ["N", 0.1667, 0.3333, 0.1831], ["N", 0.3333, 0.6667, 0.1831], ["N", 0.3333, 0.1667, 0.1831], ["N", 0.5, 0.5, 0.1831], ["N", 0.6667, 0.8333, 0.1831], ["N", 0.5, 0.0, 0.1831], ["N", 0.6667, 0.3333, 0.1831], ["N", 0.8333, 0.6667, 0.1831], ["N", 0.8333, 0.1667, 0.1831], ["Ga", 0.0, 0.5, 0.2257], ["Ga", 0.1667, 0.8333, 0.2257], ["Ga", 0.0, 0.0, 0.2257], ["Ga", 0.1667, 0.3333, 0.2257], ["Ga", 0.3333, 0.6667, 0.2257], ["Ga", 0.3333, 0.1667, 0.2257], ["Ga", 0.5, 0.5, 0.2257], ["Ga", 0.6667, 0.8333, 0.2257], ["Ga", 0.5, 0.0, 0.2257], ["Ga", 0.6667, 0.3333, 0.2257], ["Ga", 0.8333, 0.6667, 0.2257], ["Ga", 0.8333, 0.1667, 0.2257], ["N", 0.1667, 0.6667, 0.2396], ["N", 0.3333, 1.0, 0.2396], ["N", 0.1667, 0.1667, 0.2396], ["N", 0.3333, 0.5, 0.2396], ["N", 0.5, 0.8333, 0.2396], ["N", 0.5, 0.3333, 0.2396], ["N", 0.6667, 0.6667, 0.2396], ["N", 0.8333, 1.0, 0.2396], ["N", 0.6667, 0.1667, 0.2396], ["N", 0.8333, 0.5, 0.2396], ["N", 0.0, 0.8333, 0.2396], ["N", 1.0, 0.3333, 0.2396], ["H", 0.3333, 1.0, 0.2617], ["H", 0.1667, 0.1667, 0.2617], ["H", 0.3333, 0.5, 0.2617], ["H", 0.5, 0.8333, 0.2617], ["H", 0.6667, 0.6667, 0.2617], ["H", 0.6667, 0.1667, 0.2617], ["H", 0.8333, 0.5, 0.2617], ["H", 0.0, 0.8333, 0.2617], ["H", 1.0, 0.3333, 0.2617], ["O", 0.6079, 0.6347, 0.8646], ["Ti", 0.1697, 0.1659, 0.6689], ["N", 0.1274, 0.675, 0.752], ["Ti", 0.4222, 0.2082, 0.8724], ["N", 0.8163, 0.3693, 0.7005], ["O", 0.1891, 0.3279, 0.6477], ["O", 0.8678, 0.6395, 0.8642], ["N", 0.3747, 0.6833, 0.7581], ["O", 0.6443, 0.6745, 0.7516], ["O", 0.0747, 0.2301, 0.9122], ["N", 0.4791, 0.3928, 0.7421], ["N", 0.2041, 0.84, 0.9598], ["O", 0.1308, 0.4348, 0.8024], ["O", 0.1653, 0.9892, 0.9138], ["Ti", 0.4573, 0.5765, 0.7404], ["O", 0.0025, 0.5035, 0.9602], ["O", 0.9814, 0.3839, 0.7505], ["Ti", 0.8041, 0.7074, 0.7685], ["N", 0.6807, 0.8389, 0.6535], ["Nb", 0.0548, 0.0291, 0.7314], ["O", 0.8411, 0.6666, 0.9597], ["O", 0.2347, 0.4305, 0.8613], ["O", 0.6879, 0.9315, 0.8425], ["O", 0.0158, 0.6597, 0.915], ["O", 0.562, 0.3847, 0.8564], ["Ti", 0.0315, 0.8133, 0.8923], ["Ti", 0.3261, 0.2916, 0.7659], ["O", 0.8115, 0.8759, 0.7907], ["N", 0.5039, 0.171, 0.6966], ["Ti", 0.9813, 0.8198, 0.6756], ["O", 0.4878, 0.0213, 0.6501], ["O", 0.9903, 0.6617, 0.6962], ["Ti", 0.2801, 0.8966, 0.8355], ["O", 0.4968, 0.4653, 0.9618], ["O", 0.8759, 0.824, 0.9052], ["N", 0.242, 0.3882, 0.7489], ["Ti", 0.8289, 0.4998, 0.6709], ["O", 0.5179, 0.7555, 0.8994], ["N", 0.3746, 0.3771, 0.8059], ["Ti", 0.6883, 0.5402, 0.8774], ["O", 0.6501, 0.0299, 0.9155], ["O", 0.1534, 0.009, 0.6942], ["O", 0.5048, 0.0257, 0.9586], ["O", 0.8422, 0.3551, 0.9176], ["O", 0.0498, 0.1758, 0.6987], ["O", 0.3022, 0.1328, 0.6489], ["Ti", 0.2304, 0.3947, 0.8988], ["Ti", 0.9532, 0.5325, 0.7334], ["Nb", 0.5275, 0.7792, 0.8565], ["O", 0.6588, 0.502, 0.6895], ["N", 0.1565, 0.8337, 0.6519], ["Nb", 0.3116, 0.5021, 0.6758], ["O", 0.8106, 0.1476, 0.6503], ["O", 0.4214, 0.0761, 0.8526], ["O", 0.2375, 0.7536, 0.8073], ["O", 0.3563, 0.7014, 0.9584], ["O", 0.6604, 0.331, 0.9586], ["O", 0.3326, 0.3292, 0.689], ["Ti", 0.8112, 0.9966, 0.6733], ["O", 0.9835, 0.1477, 0.7513], ["Ti", 0.4998, 0.3441, 0.7047], ["N", 0.4805, 0.6157, 0.6999], ["Ti", 0.2118, 0.6982, 0.9364], ["Ti", 0.0085, 0.3334, 0.9408], ["N", 0.2143, 0.0955, 0.7542], ["Ti", 0.8418, 0.0014, 0.8162], ["O", 0.9911, 0.5289, 0.6494], ["N", 0.6704, 0.8315, 0.9554], ["N", 0.0618, 0.168, 0.8135], ["O", 0.501, 0.544, 0.6468], ["O", 0.4638, 0.6488, 0.8252], ["N", 0.7089, 0.613, 0.8084], ["Ti", 0.1589, 0.8973, 0.7724], ["Ti", 0.2106, 0.348, 0.8247], ["N", 0.3175, 0.1643, 0.9571], ["Ti", 0.0924, 0.335, 0.7247], ["Ti", 0.1386, 0.1181, 0.9368], ["Ti", 0.2157, 0.618, 0.7822], ["O", 0.3748, 0.3586, 0.9087], ["N", 0.1273, 0.8713, 0.858], ["Ti", 0.8595, 0.5164, 0.9343], ["O", 0.3335, 0.8455, 0.9148], ["N", 0.9796, 0.8544, 0.7496], ["Ti", 0.329, 0.9942, 0.9377], ["O", 0.8329, 0.5586, 0.7524], ["O", 0.8239, 0.1504, 0.7983], ["Ti", 0.5352, 0.5256, 0.8254], ["N", 0.9914, 0.9896, 0.9585], ["O", 0.9992, 0.0188, 0.6494], ["N", 0.3072, 0.8318, 0.6953], ["N", 0.2268, 0.0012, 0.8083], ["Ti", 0.8772, 0.7366, 0.8283], ["O", 0.4772, 0.1808, 0.9105], ["O", 0.1722, 0.5027, 0.9182], ["Ti", 0.1674, 0.6906, 0.6719], ["Ti", 0.5382, 0.8549, 0.9314], ["Ti", 0.8318, 0.824, 0.9431], ["Ti", 0.3115, 0.7918, 0.7355], ["Ti", 0.6387, 0.6618, 0.6716], ["O", 0.7171, 0.0554, 0.699], ["Ti", 0.349, 0.0036, 0.6745], ["O", 0.8674, 0.8766, 0.6955], ["O", 0.9839, 0.7542, 0.7988], ["O", 0.3302, 0.9371, 0.7555], ["Ti", 0.1279, 0.0447, 0.8342], ["O", 0.7028, 0.3366, 0.6487], ["O", 0.9288, 0.9219, 0.8416], ["Nb", 0.6859, 0.1969, 0.6821], ["O", 0.2491, 0.1853, 0.8593], ["O", 0.2914, 0.6357, 0.649], ["N", 0.8383, 0.1982, 0.9593], ["O", 0.6892, 0.4916, 0.9153], ["Ti", 0.4848, 0.3372, 0.9376], ["N", 0.1688, 0.4949, 0.6986], ["O", 0.1325, 0.3114, 0.9631], ["Ti", 0.693, 0.1851, 0.9366], ["N", 0.8332, 0.6839, 0.6526], ["O", 0.3938, 0.8267, 0.8542], ["Ti", 0.9866, 0.2555, 0.7821]]}, "structure_after_r2scan": {"lattice_angstrom": [[9.567, 5.524, 0.0], [-9.567, 5.524, 0.0], [0.0, 0.0, 46.038]], "sites_fractional": [["Ga", 0.9994, 0.5025, 0.6096], ["Ga", 0.1651, 0.8339, 0.6104], ["Ga", 0.999, 0.0013, 0.6091], ["Ga", 0.1675, 0.3324, 0.6085], ["Ga", 0.3304, 0.6644, 0.6091], ["Ga", 0.3312, 0.1623, 0.6092], ["Ga", 0.5014, 0.5039, 0.6078], ["Ga", 0.6674, 0.8337, 0.6114], ["Ga", 0.4993, 0.0006, 0.6101], ["Ga", 0.67, 0.3325, 0.609], ["Ga", 0.8343, 0.6698, 0.6104], ["Ga", 0.8314, 0.1652, 0.6103], ["N", 0.1663, 0.6678, 0.5954], ["N", 0.333, 0.998, 0.5953], ["N", 0.1669, 0.166, 0.5949], ["N", 0.3326, 0.5001, 0.5948], ["N", 0.4992, 0.8325, 0.5971], ["N", 0.5003, 0.3329, 0.5971], ["N", 0.6689, 0.6695, 0.5951], ["N", 0.8324, 0.0003, 0.5956], ["N", 0.666, 0.1651, 0.5954], ["N", 0.8328, 0.5021, 0.5954], ["N", 0.0003, 0.8354, 0.5956], ["N", 0.9993, 0.3338, 0.5968], ["Ga", 0.1666, 0.6672, 0.5532], ["Ga", 0.3331, 0.9992, 0.5532], ["Ga", 0.1665, 0.1662, 0.5529], ["Ga", 0.3331, 0.5002, 0.5527], ["Ga", 0.5004, 0.8334, 0.5539], ["Ga", 0.5001, 0.3331, 0.5535], ["Ga", 0.668, 0.6681, 0.5531], ["Ga", 0.833, 0.9998, 0.5534], ["Ga", 0.6666, 0.1661, 0.5532], ["Ga", 0.8335, 0.501, 0.5532], ["Ga", 0.0001, 0.8335, 0.5534], ["Ga", 0.9995, 0.3333, 0.5536], ["N", 0.0, 0.5, 0.5391], ["N", 0.1667, 0.8333, 0.5391], ["N", 0.0, 0.0, 0.5391], ["N", 0.1667, 0.3333, 0.5391], ["N", 0.3333, 0.6667, 0.5391], ["N", 0.3333, 0.1667, 0.5391], ["N", 0.5, 0.5, 0.5391], ["N", 0.6667, 0.8333, 0.5391], ["N", 0.5, 0.0, 0.5391], ["N", 0.6667, 0.3333, 0.5391], ["N", 0.8333, 0.6667, 0.5391], ["N", 0.8333, 0.1667, 0.5391], ["Ga", 0.0, 0.5, 0.4966], ["Ga", 0.1667, 0.8333, 0.4966], ["Ga", 0.0, 0.0, 0.4966], ["Ga", 0.1667, 0.3333, 0.4966], ["Ga", 0.3333, 0.6667, 0.4966], ["Ga", 0.3333, 0.1667, 0.4966], ["Ga", 0.5, 0.5, 0.4966], ["Ga", 0.6667, 0.8333, 0.4966], ["Ga", 0.5, 0.0, 0.4966], ["Ga", 0.6667, 0.3333, 0.4966], ["Ga", 0.8333, 0.6667, 0.4966], ["Ga", 0.8333, 0.1667, 0.4966], ["N", 0.1667, 0.6667, 0.4827], ["N", 0.3333, 1.0, 0.4827], ["N", 0.1667, 0.1667, 0.4827], ["N", 0.3333, 0.5, 0.4827], ["N", 0.5, 0.8333, 0.4827], ["N", 0.5, 0.3333, 0.4827], ["N", 0.6667, 0.6667, 0.4827], ["N", 0.8333, 1.0, 0.4827], ["N", 0.6667, 0.1667, 0.4827], ["N", 0.8333, 0.5, 0.4827], ["N", 0.0, 0.8333, 0.4827], ["N", 1.0, 0.3333, 0.4827], ["Ga", 0.1667, 0.6667, 0.4402], ["Ga", 0.3333, 1.0, 0.4402], ["Ga", 0.1667, 0.1667, 0.4402], ["Ga", 0.3333, 0.5, 0.4402], ["Ga", 0.5, 0.8333, 0.4402], ["Ga", 0.5, 0.3333, 0.4402], ["Ga", 0.6667, 0.6667, 0.4402], ["Ga", 0.8333, 1.0, 0.4402], ["Ga", 0.6667, 0.1667, 0.4402], ["Ga", 0.8333, 0.5, 0.4402], ["Ga", 0.0, 0.8333, 0.4402], ["Ga", 1.0, 0.3333, 0.4402], ["N", 0.0, 0.5, 0.4263], ["N", 0.1667, 0.8333, 0.4263], ["N", 0.0, 0.0, 0.4263], ["N", 0.1667, 0.3333, 0.4263], ["N", 0.3333, 0.6667, 0.4263], ["N", 0.3333, 0.1667, 0.4263], ["N", 0.5, 0.5, 0.4263], ["N", 0.6667, 0.8333, 0.4263], ["N", 0.5, 0.0, 0.4263], ["N", 0.6667, 0.3333, 0.4263], ["N", 0.8333, 0.6667, 0.4263], ["N", 0.8333, 0.1667, 0.4263], ["Ga", 0.0, 0.5, 0.3838], ["Ga", 0.1667, 0.8333, 0.3838], ["Ga", 0.0, 0.0, 0.3838], ["Ga", 0.1667, 0.3333, 0.3838], ["Ga", 0.3333, 0.6667, 0.3838], ["Ga", 0.3333, 0.1667, 0.3838], ["Ga", 0.5, 0.5, 0.3838], ["Ga", 0.6667, 0.8333, 0.3838], ["Ga", 0.5, 0.0, 0.3838], ["Ga", 0.6667, 0.3333, 0.3838], ["Ga", 0.8333, 0.6667, 0.3838], ["Ga", 0.8333, 0.1667, 0.3838], ["N", 0.1667, 0.6667, 0.3699], ["N", 0.3333, 1.0, 0.3699], ["N", 0.1667, 0.1667, 0.3699], ["N", 0.3333, 0.5, 0.3699], ["N", 0.5, 0.8333, 0.3699], ["N", 0.5, 0.3333, 0.3699], ["N", 0.6667, 0.6667, 0.3699], ["N", 0.8333, 1.0, 0.3699], ["N", 0.6667, 0.1667, 0.3699], ["N", 0.8333, 0.5, 0.3699], ["N", 0.0, 0.8333, 0.3699], ["N", 1.0, 0.3333, 0.3699], ["H", 0.3333, 1.0, 0.3477], ["H", 0.1667, 0.1667, 0.3477], ["H", 0.3333, 0.5, 0.3477], ["H", 0.5, 0.8333, 0.3477], ["H", 0.6667, 0.6667, 0.3477], ["H", 0.6667, 0.1667, 0.3477], ["H", 0.8333, 0.5, 0.3477], ["H", 0.0, 0.8333, 0.3477], ["H", 1.0, 0.3333, 0.3477], ["Ga", 0.0008, 0.4992, 0.0014], ["Ga", 0.168, 0.8334, 0.9994], ["Ga", 0.0001, 0.0002, 0.9998], ["Ga", 0.1655, 0.3321, 0.0019], ["Ga", 0.3381, 0.6708, 0.9987], ["Ga", 0.3316, 0.1662, 0.9992], ["Ga", 0.502, 0.4985, 0.0005], ["Ga", 0.6674, 0.834, 0.9973], ["Ga", 0.4998, 0.0031, 0.9994], ["Ga", 0.6653, 0.3315, 0.9996], ["Ga", 0.8343, 0.6651, 0.0007], ["Ga", 0.8339, 0.166, 0.9997], ["N", 0.1692, 0.6662, 0.0136], ["N", 0.3336, 0.001, 0.0139], ["N", 0.1665, 0.1656, 0.0144], ["N", 0.335, 0.5022, 0.0129], ["N", 0.503, 0.8368, 0.0129], ["N", 0.4996, 0.3303, 0.0143], ["N", 0.6676, 0.6677, 0.0134], ["N", 0.8327, 0.9992, 0.0135], ["N", 0.6671, 0.1669, 0.0138], ["N", 0.8325, 0.4981, 0.0138], ["N", 0.0014, 0.8327, 0.0138], ["N", 0.999, 0.3331, 0.0149], ["Ga", 0.1675, 0.667, 0.0561], ["Ga", 0.3336, 0.0005, 0.0561], ["Ga", 0.1668, 0.166, 0.0565], ["Ga", 0.3338, 0.5009, 0.056], ["Ga", 0.501, 0.8343, 0.0557], ["Ga", 0.4998, 0.3323, 0.0564], ["Ga", 0.6669, 0.6675, 0.056], ["Ga", 0.8329, 0.9997, 0.0559], ["Ga", 0.6666, 0.1666, 0.0561], ["Ga", 0.8328, 0.4995, 0.0564], ["Ga", 0.0007, 0.8336, 0.0562], ["Ga", 0.9993, 0.3329, 0.0568], ["N", 0.0, 0.5, 0.0703], ["N", 0.1667, 0.8333, 0.0703], ["N", 0.0, 0.0, 0.0703], ["N", 0.1667, 0.3333, 0.0703], ["N", 0.3333, 0.6667, 0.0703], ["N", 0.3333, 0.1667, 0.0703], ["N", 0.5, 0.5, 0.0703], ["N", 0.6667, 0.8333, 0.0703], ["N", 0.5, 0.0, 0.0703], ["N", 0.6667, 0.3333, 0.0703], ["N", 0.8333, 0.6667, 0.0703], ["N", 0.8333, 0.1667, 0.0703], ["Ga", 0.0, 0.5, 0.1128], ["Ga", 0.1667, 0.8333, 0.1128], ["Ga", 0.0, 0.0, 0.1128], ["Ga", 0.1667, 0.3333, 0.1128], ["Ga", 0.3333, 0.6667, 0.1128], ["Ga", 0.3333, 0.1667, 0.1128], ["Ga", 0.5, 0.5, 0.1128], ["Ga", 0.6667, 0.8333, 0.1128], ["Ga", 0.5, 0.0, 0.1128], ["Ga", 0.6667, 0.3333, 0.1128], ["Ga", 0.8333, 0.6667, 0.1128], ["Ga", 0.8333, 0.1667, 0.1128], ["N", 0.1667, 0.6667, 0.1267], ["N", 0.3333, 1.0, 0.1267], ["N", 0.1667, 0.1667, 0.1267], ["N", 0.3333, 0.5, 0.1267], ["N", 0.5, 0.8333, 0.1267], ["N", 0.5, 0.3333, 0.1267], ["N", 0.6667, 0.6667, 0.1267], ["N", 0.8333, 1.0, 0.1267], ["N", 0.6667, 0.1667, 0.1267], ["N", 0.8333, 0.5, 0.1267], ["N", 0.0, 0.8333, 0.1267], ["N", 1.0, 0.3333, 0.1267], ["Ga", 0.1667, 0.6667, 0.1692], ["Ga", 0.3333, 1.0, 0.1692], ["Ga", 0.1667, 0.1667, 0.1692], ["Ga", 0.3333, 0.5, 0.1692], ["Ga", 0.5, 0.8333, 0.1692], ["Ga", 0.5, 0.3333, 0.1692], ["Ga", 0.6667, 0.6667, 0.1692], ["Ga", 0.8333, 1.0, 0.1692], ["Ga", 0.6667, 0.1667, 0.1692], ["Ga", 0.8333, 0.5, 0.1692], ["Ga", 0.0, 0.8333, 0.1692], ["Ga", 1.0, 0.3333, 0.1692], ["N", 0.0, 0.5, 0.1831], ["N", 0.1667, 0.8333, 0.1831], ["N", 0.0, 0.0, 0.1831], ["N", 0.1667, 0.3333, 0.1831], ["N", 0.3333, 0.6667, 0.1831], ["N", 0.3333, 0.1667, 0.1831], ["N", 0.5, 0.5, 0.1831], ["N", 0.6667, 0.8333, 0.1831], ["N", 0.5, 0.0, 0.1831], ["N", 0.6667, 0.3333, 0.1831], ["N", 0.8333, 0.6667, 0.1831], ["N", 0.8333, 0.1667, 0.1831], ["Ga", 0.0, 0.5, 0.2257], ["Ga", 0.1667, 0.8333, 0.2257], ["Ga", 0.0, 0.0, 0.2257], ["Ga", 0.1667, 0.3333, 0.2257], ["Ga", 0.3333, 0.6667, 0.2257], ["Ga", 0.3333, 0.1667, 0.2257], ["Ga", 0.5, 0.5, 0.2257], ["Ga", 0.6667, 0.8333, 0.2257], ["Ga", 0.5, 0.0, 0.2257], ["Ga", 0.6667, 0.3333, 0.2257], ["Ga", 0.8333, 0.6667, 0.2257], ["Ga", 0.8333, 0.1667, 0.2257], ["N", 0.1667, 0.6667, 0.2396], ["N", 0.3333, 1.0, 0.2396], ["N", 0.1667, 0.1667, 0.2396], ["N", 0.3333, 0.5, 0.2396], ["N", 0.5, 0.8333, 0.2396], ["N", 0.5, 0.3333, 0.2396], ["N", 0.6667, 0.6667, 0.2396], ["N", 0.8333, 1.0, 0.2396], ["N", 0.6667, 0.1667, 0.2396], ["N", 0.8333, 0.5, 0.2396], ["N", 0.0, 0.8333, 0.2396], ["N", 1.0, 0.3333, 0.2396], ["H", 0.3333, 1.0, 0.2617], ["H", 0.1667, 0.1667, 0.2617], ["H", 0.3333, 0.5, 0.2617], ["H", 0.5, 0.8333, 0.2617], ["H", 0.6667, 0.6667, 0.2617], ["H", 0.6667, 0.1667, 0.2617], ["H", 0.8333, 0.5, 0.2617], ["H", 0.0, 0.8333, 0.2617], ["H", 1.0, 0.3333, 0.2617], ["O", 0.6173, 0.6251, 0.8646], ["Ti", 0.1768, 0.1624, 0.6704], ["N", 0.1307, 0.6775, 0.751], ["Ti", 0.4325, 0.1952, 0.8709], ["N", 0.8222, 0.3621, 0.7002], ["O", 0.1942, 0.324, 0.6481], ["O", 0.8765, 0.6399, 0.8625], ["N", 0.3656, 0.6652, 0.7577], ["O", 0.6479, 0.6719, 0.7518], ["O", 0.0754, 0.2287, 0.9113], ["N", 0.4935, 0.3866, 0.742], ["N", 0.1994, 0.8352, 0.9589], ["O", 0.1385, 0.4139, 0.8041], ["O", 0.1737, 0.9966, 0.9137], ["Ti", 0.461, 0.5689, 0.7404], ["O", 0.9999, 0.497, 0.9603], ["O", 0.0096, 0.3988, 0.7537], ["Ti", 0.8064, 0.6905, 0.7666], ["N", 0.6842, 0.8344, 0.6525], ["Nb", 0.0629, 0.0272, 0.7327], ["O", 0.8415, 0.6633, 0.9598], ["O", 0.2484, 0.4274, 0.862], ["O", 0.7025, 0.9236, 0.8473], ["O", 0.0117, 0.6512, 0.9142], ["O", 0.571, 0.3737, 0.8557], ["Ti", 0.0153, 0.7882, 0.8885], ["Ti", 0.3415, 0.2841, 0.766], ["O", 0.8235, 0.8529, 0.7973], ["N", 0.5073, 0.1662, 0.6961], ["Ti", 0.9813, 0.8136, 0.6756], ["O", 0.4939, 0.0189, 0.6502], ["O", 0.9952, 0.6551, 0.696], ["Ti", 0.287, 0.8767, 0.8344], ["O", 0.502, 0.4639, 0.9617], ["O", 0.8764, 0.818, 0.9056], ["N", 0.2584, 0.3817, 0.7495], ["Ti", 0.833, 0.4933, 0.6714], ["O", 0.513, 0.7379, 0.9003], ["N", 0.3793, 0.364, 0.806], ["Ti", 0.6962, 0.5292, 0.8765], ["O", 0.6449, 0.0179, 0.9152], ["O", 0.1559, 0.0047, 0.6948], ["O", 0.5061, 0.024, 0.9584], ["O", 0.8413, 0.3467, 0.9174], ["O", 0.0593, 0.1738, 0.7006], ["O", 0.3033, 0.1271, 0.6489], ["Ti", 0.2328, 0.3952, 0.8999], ["Ti", 0.9626, 0.5271, 0.7328], ["Nb", 0.5367, 0.7676, 0.8578], ["O", 0.6669, 0.5013, 0.6887], ["N", 0.1607, 0.8309, 0.6519], ["Nb", 0.3157, 0.497, 0.6758], ["O", 0.8126, 0.1416, 0.6501], ["O", 0.4328, 0.0661, 0.8507], ["O", 0.2308, 0.7265, 0.8071], ["O", 0.3572, 0.6998, 0.958], ["O", 0.6651, 0.3301, 0.9584], ["O", 0.3408, 0.3243, 0.689], ["Ti", 0.8131, 0.9893, 0.6729], ["O", 0.992, 0.1467, 0.7527], ["Ti", 0.5104, 0.3423, 0.7044], ["N", 0.4865, 0.612, 0.7003], ["Ti", 0.2088, 0.6946, 0.9358], ["Ti", 0.0044, 0.3252, 0.9402], ["N", 0.2211, 0.088, 0.7549], ["Ti", 0.8547, 0.9911, 0.821], ["O", 0.9953, 0.5263, 0.6493], ["N", 0.672, 0.8267, 0.9554], ["N", 0.0658, 0.1495, 0.8149], ["O", 0.5064, 0.5426, 0.6472], ["O", 0.4796, 0.6445, 0.8251], ["N", 0.7078, 0.5893, 0.8064], ["Ti", 0.1595, 0.8816, 0.7723], ["Ti", 0.2194, 0.3282, 0.8271], ["N", 0.3217, 0.1624, 0.9571], ["Ti", 0.1058, 0.3337, 0.7271], ["Ti", 0.1432, 0.1184, 0.9365], ["Ti", 0.2028, 0.5919, 0.7804], ["O", 0.3708, 0.3543, 0.9105], ["N", 0.1498, 0.8664, 0.86], ["Ti", 0.8548, 0.504, 0.9348], ["O", 0.3299, 0.8402, 0.9143], ["N", 0.9805, 0.848, 0.7494], ["Ti", 0.3219, 0.989, 0.9362], ["O", 0.834, 0.5479, 0.7504], ["O", 0.8282, 0.1278, 0.8015], ["Ti", 0.5401, 0.5141, 0.825], ["N", 0.9947, 0.9878, 0.9582], ["O", 0.0019, 0.016, 0.6499], ["N", 0.3103, 0.8281, 0.6954], ["N", 0.2273, 0.9809, 0.8087], ["Ti", 0.8715, 0.7305, 0.8244], ["O", 0.4829, 0.1785, 0.9098], ["O", 0.1684, 0.5003, 0.9184], ["Ti", 0.1696, 0.688, 0.6717], ["Ti", 0.5357, 0.8425, 0.932], ["Ti", 0.8364, 0.8205, 0.9432], ["Ti", 0.3173, 0.7877, 0.7359], ["Ti", 0.6446, 0.6605, 0.6722], ["O", 0.7172, 0.0465, 0.6985], ["Ti", 0.3539, 0.9997, 0.675], ["O", 0.8634, 0.8663, 0.695], ["O", 0.9831, 0.7364, 0.7972], ["O", 0.337, 0.9296, 0.757], ["Ti", 0.1395, 0.0257, 0.8369], ["O", 0.708, 0.3339, 0.6487], ["O", 0.9434, 0.9105, 0.846], ["Nb", 0.6887, 0.1884, 0.6818], ["O", 0.264, 0.1852, 0.8575], ["O", 0.2947, 0.6319, 0.6495], ["N", 0.8361, 0.1889, 0.9586], ["O", 0.692, 0.4871, 0.9146], ["Ti", 0.4841, 0.3326, 0.9378], ["N", 0.1738, 0.4864, 0.6992], ["O", 0.132, 0.3073, 0.9626], ["Ti", 0.6866, 0.1718, 0.9363], ["N", 0.8398, 0.6813, 0.6521], ["O", 0.4045, 0.8165, 0.8535], ["Ti", 0.9935, 0.2384, 0.7862]]}, "definitions": "The barrier for holes is the channel's valence edge less the insulator's, and that for electrons is the insulator's conduction edge less the channel's. By our own rule, the glass's valence edge passes over one filled level for every 20 anions, which in oxides usually puts it 0.2 to 0.7 eV under the highest, and with nitrogen can put it further. Its conduction edge passes over up to as many empty levels that are spread over fewer than ten atoms.", "run_times": ["r²SCAN and HSE06 on the channel's crystal (4 atoms): 11 s on 16 vCPUs (Intel Xeon).", "melt, quench and vibrations of the glass with PET-MAD, 6 runs (106 atoms): 1,038 to 2,767 s each on 4 vCPUs (AMD EPYC, Intel Xeon).", "r²SCAN relaxation of the glass in the DFT code, 6 runs (106 atoms): 136 to 566 s each on 16 vCPUs (AMD EPYC, Intel Xeon).", "levels of the glass in the DFT code, once with HSE06 and twice with dielectric-dependent PBE0, 6 runs (106 atoms): 276 to 607 s each on 16 vCPUs (AMD EPYC, Intel Xeon).", "melt and quench of the insulator on the channel with PET-MAD, 10 runs (287 atoms): 681 to 1,826 s each on 16 vCPUs (AMD EPYC, Intel Xeon).", "r²SCAN relaxation of the stack in the DFT code, 10 runs (377 atoms): 422 to 1,109 s each on 16 vCPUs (AMD EPYC, Intel Xeon)."]}